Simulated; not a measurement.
{"formula": "Ta3Mo2Ir", "space_group": "Cmmm", "property": "Mössbauer parameters", "of": {"nucleus": "193Ir"}, "method": {"name": "r²SCAN", "program": "dft", "known_error": "These runs use's own PAW data, which differ from the ground state's."}, "notes": ["Spin–orbit coupling is left out, which can move the gradients at and beside Ta and Ir. In our tests it moved some heavy elements' by next to nothing, and Bi's in Bi₂Se₃ by over half."], "values": {"sites": {"Ir": {"isomer_shift_mm_per_s": 1.28, "quadrupole_splitting_mm_per_s": 4.12, "Vzz_1e21_V_per_m2": 26.7, "asymmetry": 0.09, "Vzz_axis": "along c"}}}, "structure": {"cell": {"a": 4.512, "b": 13.505, "c": 3.232}, "sites": [["Ta", "2a", 0, 0, 0], ["Ta", "4i", 0, 0.3311, 0], ["Mo", "4j", 0, 0.1639, 0.5], ["Ir", "2c", 0.5, 0, 0.5]], "relaxed_in": "r²SCAN", "starting_structure": "a guess, made by putting other elements into another crystal's structure, and relaxing or resizing it with learned potentials"}, "ground_state": {"method": "r²SCAN", "program": "dft", "energy_above_hull_meV_per_atom": 0, "magnetic_order": "none"}, "notes_on_the_results": {"notes": ["The parameters are for atoms at rest. Velocities are for the γ ray of 73 keV. The splitting has the sign of eQVzz, for the ground level's tabulated quadrupole moment Q of +751 mb (Stone, IAEA, INDC(NDS)-0833, 2021).", "By Löwdin's projections in the DFT code, Ir's d orbitals hold 7.87 electrons, and dxy + dx²−y² − (dxz + dyz)/2 − dz² is −0.04, with z along the axis of Vzz. These counts move charge from anions to cations, so they compare only between sites with like neighbours, and to about 0.03 electron. A positive imbalance makes Vzz more positive, but uneven p orbitals, which aren't counted, often outweigh it.", "The isomer shift is against Ir metal, from the density at the nucleus by a straight line that is fitted to the measured shifts of 7 sites. So few sites make the known error itself unsure, and five of them are complex ions, which we calculated in salts of our own choice."]}, "run_times": {"this_property": ["r²SCAN single point with electric field gradients (6 atoms, 3,888 k-points): 3.3 min on 4 vCPUs (Intel Xeon).", "r²SCAN single point with electric field gradients on a coarser k-mesh as a check (6 atoms, 1,920 k-points): 60 s on 4 vCPUs (Intel Xeon).", "r²SCAN single point (6 atoms, 864 k-points): 23 s on 4 vCPUs (AMD EPYC).", "Together these used 19 vCPU-minutes."]}}